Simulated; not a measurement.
{"fragment": "CNC(CH3)NC", "formula": "C4H3N2", "face": "CoSi(100)", "about": "Part of a network of reactions for the thermal atomic layer deposition of CoSi on itself. The slab was cut from the crystal at rev-vdW-DF2's lattice (a = 4.419 Å), and is 7.5 Å thick, with its lowest 50% of atoms held and Co and Si outermost. In rev-vdW-DF2 it had the lowest surface energy, by only 1 to 3%, of 29 endings of 6 low-index faces that aren't polar, each in its smallest cell, at chemical potentials midway between those of the film's equilibria with its two neighbouring solids. In rev-vdW-DF2's tests of this slab with Cl, CO and an adatom, a finer k-mesh than the energies' moved an energy of adsorption by up to 0.008 eV (0.5%), a wider cell (where the site was the same) by 0.005 eV (0.3%), and more held layers by 0.01 eV (0.7%), where the percentages are of those energies' mean size. The clean slab has no moment in rev-vdW-DF2, but r²SCAN+rVV10 has a magnetic state that is 20 meV an atom lower, which isn't used.", "method": "Plane-wave PAW DFT. rev-vdW-DF2 made the structures and vibrations, from starts that learned potentials proposed, and r²SCAN+rVV10, optB88-vdW and RPBE are single points on those structures. optB88-vdW is close kin to rev-vdW-DF2, so their agreement shows little, and RPBE has no dispersion, so it binds large fragments too weakly. A star marks what is adsorbed. Each fragment is alone in its cell on a clean face, where a film that grows is crowded and rough. Energies are electronic, with no zero-point energy unless they say so. The slab is Co48Si48, with its lowest 48 atoms held, in a cell of 1.17 nm² by 25 Å, with a dipole correction. Its k-mesh is 2×2 shifted for structures and 3×3 for energies, which are extrapolated from a Gaussian smearing of 0.2 eV. Each energy had a search for lower electronic states. rev-vdW-DF2's also tested for a magnet, and the other methods have spin only where it found one. Free molecules and solids were relaxed in rev-vdW-DF2 too, in cells and meshes of their own, and each method has one cutoff for them and the slab. Atoms count as bonded within 1.22 times the sum of their covalent radii plus 0.1 Å, and hollows of different stacking aren't told apart. Wavenumbers are with the slab held still, so by the reduced mass the stretch of a bond to one of its atoms is too low, by up to about half where that atom is much the lighter.", "search": "The learned potential PET-MAD relaxed 112 starts, which were made by docking it at random sites. It then tried 96 changes to the lowest. Another learned potential relaxed 144 more starts. DFT relaxed 4 of the proposed structures.", "known_errors": ["Against 9 binding energies of H, O and small molecules on Ru, Rh and Ir, derived from measurements, the mean absolute error was 0.33 eV (29% of the mean size) in rev-vdW-DF2, 0.49 (43%) in r²SCAN+rVV10, 0.33 (29%) in optB88-vdW and 0.29 (25%) in RPBE. In rev-vdW-DF2, all of them were too strong. RPBE's error is mostly that of NH₃ and two alkanes, which it binds too weakly or not at all. In rev-vdW-DF2, 7 differences between them of over 0.2 eV (0.61 on average) were 25% off, and 100% had the right sign. So rev-vdW-DF2 missed our pass mark (0.2 eV and 25%, with differences under 50% off and 85% right in sign). Trends between faces are barely tested. No measured case had a halogen, a precursor or a large ligand, or was on Mo or a compound.", "A random 75 early fragments were searched again, about three times as hard and from another seed. In rev-vdW-DF2 that found a state over 0.1 eV lower (3% of a mean formation energy) in 6 of them, by at most 0.8 eV. The larger ones among them had had about 50 to 65 starts on PET-MAD, where later ones have 112."], "first_starts_that_became_something_else_on_PET-MAD": {"cyclo[C(CH3)NCCN]*": 2}, "formation_energy_eV": {"reaction": "4 CH4(g) + 2 NH3(g) → CNC(CH3)NC* + 9.5 H2(g)", "rev-vdW-DF2": 6.21, "r²SCAN+rVV10": 6.98, "optB88-vdW": 6.08, "RPBE": 7.56, "range": "1.48 eV, 22% of their mean size (0.90 eV without RPBE)", "signs": "agree"}, "in_rev-vdW-DF2": {"bonded": "C to 1 Co (×2)", "bonds_to_the_slab_Å": {"C1–Co(s)": [1.74], "C9–Co(s)": [1.74]}, "own_bonds_Å": {"C1–N2": 1.23, "N2–C3": 1.34, "C3–C4": 1.49, "C4–H5": 1.1, "C4–H6": 1.1, "C4–H7": 1.1, "C3–N8": 1.34, "N8–C9": 1.23}, "bader_charge_e": -0.48, "bader_charges_e": {"C1": 0.53, "N2": -1.39, "C3": 1.07, "C4": 0.05, "H5": 0.03, "H6": 0.04, "H7": 0.04, "N8": -1.39, "C9": 0.55}, "work_function_eV": {"clean": 4.79, "with_it": 4.16}, "d_band_centre_of_the_bonded_atoms_when_clean_eV": -1.05, "largest_move_of_a_slab_atom_Å": 0.19, "wavenumbers_cm-1": "19 50 90 126 135 211 309 373 379 413 422 518 545 600 837 987 1001 1285 1319 1367 1423 1435 1674 1763 2935 3003 3059", "poses_and_their_eV_above_it_on_the_structures_mesh": [["C to 1 Co (×2)", 0.0], ["C to 1 Co and 1 Si; C to 1 Co", 0.1], ["C to 1 Co (×2); C to 1 Si", 0.17], ["C to 1 Co (×2)", 0.22]], "structure_Å": "C1 0.00 0.00 1.72; N2 0.58 -0.11 2.80; C3 1.55 -0.78 3.44; C4 1.84 -0.51 4.87; H5 1.37 -1.27 5.52; H6 2.93 -0.56 5.06; H7 1.46 0.48 5.16; N8 2.23 -1.74 2.79; C9 2.34 -2.33 1.71; Co(s) -0.58 0.15 0.09; Co(s) 2.49 -2.92 0.09"}, "run_times": ["a search for a fragment's poses with the learned potential PET-MAD (105 atoms): 1,035 s on 16 vCPUs (AMD EPYC).", "relaxations with a learned potential, and not DFT (105 atoms): 25 s on one shared H100.", "rev-vdW-DF2 relaxation of a slab, 5 runs (96 to 105 atoms): 26 to 184 s each on 16 vCPUs (AMD EPYC).", "rev-vdW-DF2 single point on a slab, with a search for lower electronic states, 3 runs (96 to 105 atoms): 18 to 1,974 s each on 16 vCPUs (AMD EPYC, Intel Xeon).", "r²SCAN+rVV10 single point on a slab, with a search for lower electronic states, 2 runs (96 to 105 atoms): 173 to 665 s each on 16 vCPUs (AMD EPYC, Intel Xeon).", "optB88-vdW single point on a slab, with a search for lower electronic states, 2 runs (96 to 105 atoms): 42 to 183 s each on 16 vCPUs (AMD EPYC, Intel Xeon).", "RPBE single point on a slab, with a search for lower electronic states, 2 runs (96 to 105 atoms): 36 to 112 s each on 16 vCPUs (AMD EPYC, Intel Xeon).", "rev-vdW-DF2 force constants of an adsorbate by finite differences in the DFT code, 2 runs (105 atoms): 2,268 to 2,550 s each on 16 vCPUs (Intel Xeon)."]}